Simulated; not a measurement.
{"step": "H2* → 2 H*", "covered_by": "H*, 12 in the cell, or 10.7 a nm²", "face": "Mo(110)", "about": "Part of a network of reactions for the thermal atomic layer deposition of Mo on itself. The slab was cut from the crystal at rev-vdW-DF2's lattice (a = 3.149 Å), and is 6.7 Å thick, with its lowest 50% of atoms held. In rev-vdW-DF2's tests of this slab with Cl, CO and an adatom, a finer k-mesh than the energies' moved an energy of adsorption by up to 0.03 eV (1.5%), a wider cell (where the site was the same) by 0.02 eV (0.8%), and more held layers by 0.02 eV (0.9%), where the percentages are of those energies' mean size. ", "method": "Plane-wave PAW DFT in our DFT code. rev-vdW-DF2 made the structures and vibrations, from starts that learned potentials proposed, and r²SCAN+rVV10, optB88-vdW and RPBE are single points on those structures. optB88-vdW is close kin to rev-vdW-DF2, so their agreement shows little. RPBE has no dispersion, so it binds large fragments too weakly, to the slab and to each other. A star marks what is adsorbed. Energies are electronic, with no zero-point energy unless they say so. PET-MAD ran with D3 dispersion. The slab is Mo64, with its lowest 32 atoms held, in a cell of 1.12 nm² by 22.5 Å, with a dipole correction. Its k-mesh is 2×2 shifted for structures and 3×3 for energies, which are extrapolated from a Gaussian smearing of 0.2 eV. Each energy had a search for lower electronic states. rev-vdW-DF2's also tested for a magnet, and the other methods have spin only where it found one. In a bond or a structure the slab's atoms are marked (s) and the layer's (l), and z is from the slab's highest atom under the layer alone. Atoms count as bonded within 1.22 times the sum of their covalent radii plus 0.1 Å, and hollows of different stacking aren't told apart. Wavenumbers are with the slab held still, so by the reduced mass the stretch of a bond to one of its atoms is too low, by up to about half where that atom is much the lighter. The layer is held still too, so the stretch of a heavy atom's bond to one of its light atoms can be several times too low. The layer's copies are spectators, and whatever the equation names is added to them. Every structure has that same count, which stay whole on the slab but are arranged anew, and its energy is taken against the layer alone, as its own search arranged it, which needn't be the lowest way. What is added can squeeze the spectators into the rest of a small cell, which can cost more than on a wide face at this coverage. Only a metal atom that is added, bare or in a complex, may bond to spectators, and not if one of its ligands is their like. Any other bond to one counts as another species, and so as another step. Whether such a layer would form, or last at a process's temperature, isn't tested here. Each reactant and product is at its lowest found, in a cell of its own with the whole layer. But H2* was sought by landing the free molecule, so a lower form may lie behind a barrier. A path may pass through such a form, and the values still count from the given one.", "the_layer_alone_in_rev-vdW-DF2": {"copies_by_their_bonds": {"H to 3 Mo": 12}}, "search": "The learned potential PET-MAD began 18 scans and 40 guesses with the bonds half made, tried tops in 112 further arrangements of the spectators, and refined the lowest. DFT tried 3 of its lowest paths, and a lower one may exist. Moves between sites, of the spectators too, are taken to be faster than the step.", "known_errors": ["Against 15 barriers of small molecules on Ru, Rh, Ir and NiAl, derived from measurements (three are those of functionals that match molecular beams, one of them RPBE), the mean absolute error was 0.41 eV (46% of the mean size) in rev-vdW-DF2, 0.50 (55%) in r²SCAN+rVV10, 0.35 (39%) in optB88-vdW and 0.16 (18%) in RPBE. On average rev-vdW-DF2 put the 7 from the gas 0.56 eV (77%) too low, the 5 splittings on the surface 0.29 eV (31%) too low and the 3 recombinations 0.28 eV (22%) too high. In rev-vdW-DF2, 29 differences between them of over 0.2 eV (0.87 on average) were 58% off, and 86% had the right sign. So rev-vdW-DF2 missed our pass mark (0.2 eV and 25%, with differences under 50% off and 85% right in sign). RPBE met it. Trends between faces are barely tested. No measured case had a halogen, a precursor or a large ligand, or was on Mo or a silicide.", "That check is of clean faces. Among spectators only two values were checked, water's binding among O on Ru and CO's barrier to burning among O on Rh (with 0.44 of a layer, against the measured 0.5), and the mean absolute error was 0.18 eV (20% of the mean size) in rev-vdW-DF2, 0.33 (37%) in r²SCAN+rVV10, 0.18 (21%) in optB88-vdW and 0.27 (30%) in RPBE. These are too few for a pass.", "A lower arrangement may exist. A fragment that is no step's reactant has seldom had such a start.", "Of 161 random states and tops on covered faces, a search twice as long from another seed found one lower by over 0.1 eV for 29 (18%), by 1.12 eV at most, and only a higher one for 25. It found one for 1 of the 2 that had none.", "In 14 random cases with no spin in the narrower cells, VASP's r²SCAN+rVV10 gave the saddles' heights over their two ends within 0.008 eV of this program's on average (1.0% of their mean size), and 0.04 eV at worst."], "outcome": "The top is a saddle that was converged on DFT's forces, with a negative curvature along its mode. DFT relaxations from its two sides gave the structures before and after it. Those could stop at 0.05 eV/Å, so either may be a shelf and no true minimum.", "top_above_the_reactants_eV": {"covered": {"rev-vdW-DF2": -0.02, "r²SCAN+rVV10": -0.04, "optB88-vdW": 0.01, "RPBE": 0.0, "range": "0.05 eV, of values near zero (0.05 eV without RPBE)"}, "clean": {"rev-vdW-DF2": 0.07, "r²SCAN+rVV10": 0.05, "optB88-vdW": 0.09, "RPBE": 0.07}}, "top_above_the_free_molecule_eV": {"covered": {"rev-vdW-DF2": -0.19, "r²SCAN+rVV10": -0.33, "optB88-vdW": -0.1, "RPBE": 0.04, "range": "0.37 eV, 224% of their mean size (0.23 eV without RPBE)", "signs": "differ, but only by RPBE's"}, "clean": {"rev-vdW-DF2": -0.33, "r²SCAN+rVV10": -0.45, "optB88-vdW": -0.27, "RPBE": -0.14}}, "top_above_the_products_eV": {"covered": {"rev-vdW-DF2": 1.09, "r²SCAN+rVV10": 1.16, "optB88-vdW": 1.09, "RPBE": 1.05, "range": "0.11 eV, 10% of their mean size (0.07 eV without RPBE)"}, "clean": {"rev-vdW-DF2": 1.08, "r²SCAN+rVV10": 1.18, "optB88-vdW": 1.08, "RPBE": 1.02}}, "reaction_energy_eV": {"covered": {"rev-vdW-DF2": -1.1, "r²SCAN+rVV10": -1.2, "optB88-vdW": -1.08, "RPBE": -1.05, "range": "0.15 eV, 14% of their mean size (0.12 eV without RPBE)", "signs": "agree"}, "clean": {"rev-vdW-DF2": -1.01, "r²SCAN+rVV10": -1.13, "optB88-vdW": -0.99, "RPBE": -0.95}}, "rise_of_the_top_from_the_clean_face_eV": {"rev-vdW-DF2": 0.15, "r²SCAN+rVV10": 0.12, "optB88-vdW": 0.17, "RPBE": 0.18, "range": "0.06 eV, 39% of their mean size (0.05 eV without RPBE)", "signs": "agree"}, "entrance": "PET-MAD pressed the molecule through the layer onto the slab and lifted it off in several ways, and DFT relaxed only the highest point of the lowest one or two, with the height of its centre held and springs that keep its bonds from stretching far, which can raise it. A point whose layer then moved by over 0.8 Å is passed over, so the easiest way in may be lower. It lay 2.5 Å from the slab, and at 0.05 eV against the free molecule in rev-vdW-DF2. So no clear barrier over the gas was seen, but the potential may hide one further in.", "rates": {"about": "By transition-state theory, at kT/h over the highest in free energy of the top and the two sides, with no tunnelling, diffusion or count of equivalent paths. Where two fragments meet, a constant is per site, and is to be multiplied by both coverages. The adsorbate's atoms vibrate harmonically on a rigid slab, with imaginary modes and those under 50 cm⁻¹ raised to that, which understates the entropy of what is loosely bound. They leave out the layer's own vibrations and the entropy of its arrangements.", "°C": [200, 300, 400], "forward": {"rev-vdW-DF2_zero_point_change_to_the_top_eV": -0.07, "rev-vdW-DF2_prefactor_over_the_top_at_300_°C_per_s": "2.7e+12", "log10_rate_constant_per_s": {"rev-vdW-DF2": [13.0, 13.1, 13.1], "r²SCAN+rVV10": [13.0, 13.1, 13.1], "optB88-vdW": [13.0, 12.9, 12.9], "RPBE": [13.0, 13.0, 13.0], "range": [0.0, 0.2, 0.2], "range_without_RPBE": [0.0, 0.2, 0.2]}}, "backward": {"rev-vdW-DF2_zero_point_change_to_the_top_eV": -0.06, "rev-vdW-DF2_prefactor_over_the_top_at_300_°C_per_s": "1.9e+13", "log10_rate_constant_per_s": {"rev-vdW-DF2": [1.9, 4.2, 5.7], "r²SCAN+rVV10": [0.9, 3.3, 5.0], "optB88-vdW": [2.2, 4.3, 5.7], "RPBE": [2.6, 4.6, 6.0], "range": [1.7, 1.3, 1.0], "range_without_RPBE": [1.3, 1.0, 0.7]}}, "from_the_gas": {"about": "Of an ideal gas that is trapped at every collision, and then either leaves or takes this step, on 15 sites a nm². It assumes a free way to where the path begins, which may be a ready hole in the layer, so the real chance may be orders of magnitude lower.", "collisions_per_site_and_s_at_10_Pa": [57000.0, 52000.0, 48000.0], "log10_chance_per_collision_if_the_way_in_is_free": {"rev-vdW-DF2": [-0.3, -0.4, -0.4], "r²SCAN+rVV10": [0.0, -0.1, -0.1], "optB88-vdW": [-0.7, -0.9, -1.0], "RPBE": [-2.3, -2.0, -2.0], "range": [2.3, 1.9, 1.9], "range_without_RPBE": [0.7, 0.8, 0.9]}}}, "in_rev-vdW-DF2": {"apart": {"H2*": "H to 1 Mo (×2)", "H*": "H to 3 Mo"}, "along_the_path": {"before": {"eV_against_the_top_on_the_structures_mesh": 0.0, "parting_H1–H2_Å": 0.93, "bonded": "H to 1 Mo (×2)"}, "top": {"eV_against_the_top_on_the_structures_mesh": 0.0, "parting_H1–H2_Å": 1.04, "bonded": "H to 1 Mo (×2)"}, "after": {"eV_against_the_top_on_the_structures_mesh": -1.21, "parting_H1–H2_Å": 4.49, "bonded": "H to 3 Mo (×2)"}}, "at_the_top": {"bonds_to_the_slab_Å": {"H1–Mo(s)": [1.85], "H2–Mo(s)": [1.79]}, "bader_charge_e": -0.29, "bader_charges_e": {"H1": -0.17, "H2": -0.12}, "work_function_eV": {"the_layer_alone": 4.84, "with_it": 4.77}, "wavenumbers_cm-1": "416i 372 519 569 1583 1698", "to_the_nearest_spectators_Å": ["H2–H(l) 2.07", "H2–H(l) 2.09", "H1–H(l) 2.89"], "structure_Å": "H1 0.00 0.00 1.36; H2 -0.71 0.58 1.85; Mo(s) -1.10 0.84 0.13; H(l) -0.71 2.50 1.08; H(l) -2.54 -0.07 1.08; H(l) 1.11 -2.66 1.06"}}, "notes": ["Where a top lies below the reactants or the products, the barrier is only the rise to the higher of those."], "doubts": ["Some of these results are doubtful; see the notes after them."], "notes_on_the_results": {"doubts": ["On PET-MAD 6 of 56 starts of H2* broke up, so it may split where it reaches the slab, as most of those starts put it in a ready hole in the layer. Its state is only the lowest that stayed whole.", "On PET-MAD 17 of 40 starts of H2* on the clean face broke up, so it may split as it lands. Its state is only the lowest that stayed whole."]}, "run_times": ["a search for a fragment's layers with the learned potential PET-MAD (90 atoms): 822 s on 16 vCPUs (AMD EPYC).", "anneals by molecular dynamics, and relaxations with a learned potential, and not DFT (76 atoms): 95 s on one shared H100.", "relaxations with a learned potential, and not DFT (76 atoms): 1 s on one shared H100.", "rev-vdW-DF2 relaxation of a slab in our DFT code, 4 runs (76 atoms): 32 to 35 s each on 16 vCPUs (AMD EPYC).", "rev-vdW-DF2 single point on a slab in our DFT code, with a search for lower electronic states, 3 runs (76 to 78 atoms): 19 to 266 s each on 16 vCPUs (AMD EPYC).", "a search for a fragment's poses with the learned potential PET-MAD (66 atoms): 113 s on 16 vCPUs (AMD EPYC).", "a search for a step's saddles with the learned potential PET-MAD, 2 runs (66 to 78 atoms): 154 to 726 s each on 16 vCPUs (AMD EPYC).", "a search for a fragment's poses among spectators with the learned potential PET-MAD (78 atoms): 219 s on 16 vCPUs (AMD EPYC).", "rev-vdW-DF2 search for a saddle and its ends in our DFT code, with the learned potential PET-MAD choosing the steps (78 atoms): 539 s on 16 vCPUs (AMD EPYC).", "r²SCAN+rVV10 single point on a slab in our DFT code, with a search for lower electronic states, 2 runs (76 to 78 atoms): 140 to 212 s each on 16 vCPUs (AMD EPYC).", "optB88-vdW single point on a slab in our DFT code, with a search for lower electronic states, 2 runs (76 to 78 atoms): 35 to 38 s each on 16 vCPUs (AMD EPYC).", "RPBE single point on a slab in our DFT code, with a search for lower electronic states, 2 runs (76 to 78 atoms): 30 to 43 s each on 16 vCPUs (AMD EPYC).", "rev-vdW-DF2 force constants of an adsorbate by finite differences in our DFT code (78 atoms): 115 s on 16 vCPUs (AMD EPYC)."]}